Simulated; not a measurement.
{"formula": "C6H6BrNO2", "space_group": "P2_1/c", "property": "refractive index and optical absorption", "method": {"name": "r²SCAN+rVV10 by independent particles, moved to HSE06's gap, without excitons, local fields, phonons or spin–orbit coupling", "program": "dft", "known_error": "In our tests on three crystals of molecules or rare-gas atoms the refractive index was 6 to 9% too high, partly because their relaxed cells are denser than the measured ones."}, "notes": ["Local fields, which are strong in a molecule or a molecular ion, would lower the index most along its bonds, and can halve the birefringence, though they hardly changed a carbonate's.", "The onsets rest on HSE06's gap, which is too narrow in such crystals, and leave out excitons, which lower a real edge and so take back much of that error, or reverse it. In our two tests, that gap lay 0.3 and 0.4 eV above the measured edge of absorption.", "The remaining notes are on the crystal's structure and ground state.", "In a crystal of molecules, the gap in r²SCAN+rVV10 was typically 35 to 45% narrower than by G₀W₀ in our tests."], "caution": "Some of these results are doubtful; see the notes after them.", "structure": {"cell": {"a": 6.978, "b": 7.263, "c": 14.785, "beta": 115.06}, "sites": [["C", "4e", 0.2129, 0.098, 0.0749], ["C", "4e", 0.2234, 0.0887, 0.5085], ["C", "4e", 0.2325, 0.5234, 0.9353], ["C", "4e", 0.2365, 0.2211, 0.9991], ["C", "4e", 0.2622, 0.1488, 0.9179], ["C", "4e", 0.2711, 0.233, 0.3467], ["H", "4e", 0.2081, 0.0303, 0.5726], ["H", "4e", 0.2196, 0.6719, 0.9351], ["H", "4e", 0.2618, 0.5389, 0.8043], ["H", "4e", 0.2699, 0.6467, 0.6275], ["H", "4e", 0.272, 0.0024, 0.9076], ["H", "4e", 0.2891, 0.2216, 0.7811], ["O", "4e", 0.1377, 0.1513, 0.1307], ["O", "4e", 0.274, 0.5727, 0.5705], ["N", "4e", 0.2559, 0.0516, 0.3576], ["Br", "4e", 0.2966, 0.681, 0.2451]], "relaxed_in": "r²SCAN+rVV10", "starting_structure": "a measured one from the Crystallography Open Database"}, "values": {"refractive_index_at_long_wavelengths": 1.78, "electronic_permittivity": 3.18, "refractive_index_at_589_nm": 1.83, "refractive_index_at_589_nm_by_polarisation": {"nearly perpendicular to the bc plane": 1.58, "along b": 1.92, "at 8° from c": 1.97}, "birefringence_at_long_wavelengths": 0.355, "birefringence_at_589_nm": 0.391, "abbe_number": 20, "onset_of_direct_absorption_at_1_per_μm_eV": 3.37, "onset_above_band_gap_eV": 0.03, "onset_of_direct_absorption_at_10_per_μm_eV": 3.76, "direct_absorption_at_589_nm_per_μm": 0, "efficiency_of_an_ideal_solar_cell_0.5_μm_thick_by_direct_absorption_percent": 1.9}, "ground_state": {"method": "r²SCAN+rVV10", "program": "dft", "energy_above_hull_meV_per_atom": 195, "magnetic_order": "none"}, "notes_on_the_results": {"notes": ["Every transition is moved up by 0.84 eV, which makes the least direct gap 3.34 eV, as in HSE06. That is also its band gap, to within 0.02 eV.", "The transition across r²SCAN+rVV10's least direct gap, at Γ, is weak: its Kane energy 2|p|²/m is 0.04 eV, as a mean over polarisations. That is summed over the 2 transitions within about 0.03 eV of the lowest. The first transition at that point whose mean Kane energy is 1 eV or more lies 1.50 eV higher.", "The polarisations' onsets lie close together: their spread, from where one reaches 1 per μm to where all do, is 0.05 eV.", "Up to 10 eV, the mean ε₂, smoothed by 0.1 eV, has 5 peaks, of which the lowest in energy and the most prominent are 0.82 at 3.8 eV, 2.5 at 5.0 eV, 3.3 at 5.9 eV and 2.7 at 8.6 eV.", "Spin–orbit coupling, which is left out, narrows the band gap by 0.09 eV, and may move the onsets by as much.", "The remaining notes are on the crystal's structure and ground state.", "Its volume ends 6% smaller than in the measured structure from which it began. The calculation leaves out thermal and zero-point expansion."]}, "run_times": {"this_property": ["HSE06 single point with band energies (64 atoms, 18 k-points, bands at 9 k-points): 57 s on 32 vCPUs (Intel Xeon).", "r²SCAN+rVV10 single point with independent-particle optics (64 atoms, 36 k-points, 18-point k-mesh for the optics, 268 bands, k·p interpolation between the k-points): 42 s on 16 vCPUs (Intel Xeon).", "r²SCAN+rVV10 single point with independent-particle optics (64 atoms, 36 k-points, 1 k-point for the optics, 84 empty bands): 22 s on 16 vCPUs (AMD EPYC).", "Together these used 47 vCPU-minutes."]}}